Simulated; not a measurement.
{"formula": "CsCuInP6O18", "space_group": "P-1", "property": "magnetic ordering temperature, exchange couplings and magnons", "method": {"name": "r²SCAN+U (U = 3 eV on Cu) fit to collinear orders' energies, with a classical Monte Carlo", "program": "The DFT code and UppASD 6.0.2", "known_error": "Our tests had too few crystals with such spins to give its error."}, "notes": ["These values belong to the calculated collinear order, which may well not be the real one, and another order would have others.", "The couplings are from the energies of collinear orders, with the relaxed crystal held. 14 runs were made, in cells of up to 54 atoms. The k-meshes have 12 to 18 points.", "Without a U, this fit gave KCuF₃ five times its measured temperature, so with spins on Cu its temperatures may be far too high.", "The model leaves out anisotropy, which can hold a collinear order against a small gain.", "The Curie–Weiss temperature is much rougher than an ordering temperature, and can have the wrong sign where couplings compete.", "A coupling's neighbours are the number of such pairs that an atom of its first site has, on average.", "With the same couplings, quantum spins S would have mean-field and Curie–Weiss temperatures (S + 1)/S times as large as these classical ones.", "With a U the couplings and magnons may still be too strong. Classical spins order too low, which can hide that in the temperature.", "The remaining notes are on the crystal's structure and ground state.", "In our tests on ten oxides and oxychlorides of divalent Cu, the gap in r²SCAN with a U missed measured ones by 0.4 eV on average, and was from 1.0 too narrow to 0.4 too wide.", "r²SCAN+U can choose the wrong magnetic order, or give one to a crystal that really has none."], "caution": "Some of these results are doubtful; see the notes after them.", "structure": {"cell": {"a": 5.154, "b": 8.877, "c": 9.377, "alpha": 86.7, "beta": 74.31, "gamma": 73.75}, "sites": [["Cs", "1a", 0, 0, 0], ["Cu", "1e", 0.5, 0.5, 0], ["In", "1f", 0.5, 0, 0.5], ["P", "2i", 0.0582, 0.5418, 0.8008], ["P", "2i", 0.1005, 0.7572, 0.5447], ["P", "2i", 0.4998, 0.244, 0.7504], ["O", "2i", 0.1685, 0.6061, 0.6389], ["O", "2i", 0.1777, 0.8888, 0.6019], ["O", "2i", 0.181, 0.5994, 0.9065], ["O", "2i", 0.1926, 0.2084, 0.4686], ["O", "2i", 0.1944, 0.3587, 0.7643], ["O", "2i", 0.2514, 0.4264, 0.1663], ["O", "2i", 0.3156, 0.6892, 0.3914], ["O", "2i", 0.4035, 0.7435, 0.1177], ["O", "2i", 0.4828, 0.0851, 0.7119]], "relaxed_in": "r²SCAN+U (U = 3 eV on Cu)", "starting_structure": "a calculated one from the Materials Project"}, "values": {"curie_temperature_K": null, "mean_field_temperature_K": null, "curie_weiss_temperature_K": -1.5, "model_keeps_the_order": false, "magnon_bandwidth_meV": null, "mean_spins_with_what_they_induce_μB": {"Cu": 1.0}, "chief_couplings": [{"pair": "Cu–Cu", "distance_Å": 5.15, "neighbours": 2, "J_meV": -0.2}, {"pair": "Cu–Cu", "distance_Å": 8.93, "neighbours": 2, "J_meV": 0.0}, {"pair": "Cu–Cu", "distance_Å": 9.4, "neighbours": 2, "J_meV": 0.0}]}, "ground_state": {"method": "r²SCAN+U", "program": "dft", "energy_above_hull_meV_per_atom": 0, "magnetic_order": "ferromagnetic", "kind_of_order_is_decided_in_this_method": false}, "notes_on_the_results": {"notes": ["They are fitted to E = −Σ J e·e over pairs of unit vectors, so a positive J favours parallel spins. There are 5 couplings, out to 9.4 Å, which take in those of longer bonds. Of the couplings, 2 are too small to tell from none, and taken as none. The fit misses the energies by 0.00 meV per spin, where those energies span 0.39 meV per spin. One of the orders lies 0.39 meV per spin below the calculated order.", "All of one atom's couplings add up to: Cu −0.39 meV.", "Cooled in UppASD, the model ends in a spiral or canted state, 0.39 meV per spin below this order. In that state the Cu–Cu pairs at 5.15 Å that are parallel in this order have a mean cosine of −1.00, and the Cu–Cu pairs at 9.40 Å that are parallel in this order have a mean cosine of −0.99.", "In a classical Monte Carlo (UppASD) the cooled state orders at 0.09 K, against 1.5 K in mean field. Since that state isn't the collinear order that was calculated, neither of its temperatures is given as a value. Its couplings of over a twentieth of the strongest join the spins only into chains. The Monte Carlo's figure then rests on what little holds the order together, and on the shape of the sample that was simulated, so it isn't given as a value. Whether and where the real crystal orders would also depend on quantum fluctuations and on the anisotropy, which is left out.", "The remaining notes are on the crystal's structure and ground state.", "The crystal's relaxation began in space group P1 with 27 atoms in the primitive cell, and ended within 0.03 Å of the higher symmetry of space group P-1.", "The magnetic order is undecided, since the lowest states are too close to rank with confidence.", "The gap depends on the order: in r²SCAN+U and on the same k-points, another state, with opposed spins and no net moment, has a gap that is 0.12 eV wider."]}, "run_times": {"this_property": ["r²SCAN+U single point, 14 runs (54 atoms, spin-polarised): from 13 s to 63 s (both of those: 18 k-points) on 16 vCPUs, summing to 7.2 min.", "UppASD, classical Heisenberg Monte Carlo temperature scan with the model's ground state (1 spin and 3 couplings per cell, supercells of some thousands of spins): 29 s on 16 vCPUs (AMD EPYC).", "Together these used 2.1 vCPU-hours."]}}